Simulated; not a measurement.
{"property": "formation energy and charge levels of a defect in a 2D semiconductor or insulator", "host": "monolayer HfS₂ (1T)", "formula": "HfS2", "defect": "a vacancy on a site of Hf beside a vacancy on a site of S", "symbol": "v_Hf–v_S", "series": ["Atoms on a site of Hf, beside a vacancy on a site of S, in monolayer HfS₂, with what is put in changing", "Monolayers with a vacancy on the site of a cation beside a vacancy on the site of an anion, with the host changing"], "method": "Plane-wave PAW DFT in our DFT code, on a free-standing monolayer that repeats only in its plane, with no symmetry and no vibrations. r²SCAN+rVV10 made 86 rough relaxations in a cell of 36 sites at one k-point, from different sites, remade bonds, random moves and net spins, and from the lowest neutral shapes among 120 relaxations in the learned potential PET-MAD and in another. r²SCAN+rVV10 relaxed the lowest few at each charge in the main cell of 108 sites at Γ, and HSE06, which has no dispersion here, relaxed the lowest few of those, and each charge's shape at the next. r²SCAN+rVV10 also tried HSE06's lowest. rev-vdW-DF2 relaxed only r²SCAN+rVV10's lowest, or failing that HSE06's. Each of these three functionals has its own lattice, which is held. Forces were brought under 0.025 eV/Å. The charges from −2 to +2 were tried. The screened hybrid is a single point on HSE06's structure. It is r²SCAN with a share of exact exchange that follows the sheet's calculated screening, from 10% at short range to 100% at long range. Spin–orbit coupling is only in the values that name it, which are single points with any moment along the normal. Each listed charge's lowest state in the main cell was tested by our DFT code's search for lower electronic states. A charged cell is corrected to a lone defect by our own form of the dielectric-slab correction (after Komsa and others, Phys. Rev. X 4, 031044), with r²SCAN+rVV10's static polarisabilities and the far atoms' potentials.", "lab_check_and_known_error": "This kind missed its lab check for levels, sites and ionisation energies, and passed it for the type of doping. The levels were measured by tunnelling in Mo and W dichalcogenides on substrates, while these sheets are free, and are themselves uncertain by 0.1 to 0.35 eV. With spin–orbit shifts added, HSE06's one-electron levels missed 21 measured depths by 0.30 eV on average (14% of the gap, against a mark of 10%), mostly by being shallower, and ordered 87% of clearly different pairs rightly. Its charge transition levels missed 12 by 0.29 eV (15%), the screened hybrid's by 0.27 (14%), and both ordered only 55% rightly. HSE06 had the measured type of doping in 24 of 26 cases, and the site, shape or spin in 10 of 14, some of them measured on thicker crystals, and two hosts' ionisation energies missed by 3% on average. Before doubtful measurements were set aside those were 25 of 29, 10 of 15 and, for three hosts, 6%. No formation energy was checked against a measurement. In r²SCAN+rVV10, and mostly in Mo and W dichalcogenides, a cell about twice as large moved formation energies and levels by 0.02 eV on average (under 1% of the mean energy or gap), though a shallow carrier's can move by 0.2. In that functional VASP repeated 49 formation energies to 0.02 eV on average (0.7% of their mean size), and 99 levels to under 0.01 eV (0.3% of the gap). In 59 cases from across this kind, a search with three times the starts found an HSE06 state that was over 0.1 eV lower (4% of a typical gap) at 10 of 195 charges, by up to 0.85 eV, though at none in a Mo or W dichalcogenide.", "definitions": "A defect counts as named while its guests stay near their sites and no other atom leaves its own by most of a bond. Other defects of the same atoms, such as swaps, weren't searched in full. Charge transition levels are thermodynamic, between the lowest shapes and spins found at each charge, and include the weakly screened energy of charging a sheet in vacuum. Of the band gaps, only the screened hybrid's and G₀W₀'s have that energy too, so a level just beyond another method's edge (a negative depth) can be inside a free sheet's gap. The screened hybrid's depths can be a few tenths of an eV too large, as its gap is mostly wider than G₀W₀'s and lacks spin–orbit coupling. A substrate or a dielectric would narrow the gap, and make donors and acceptors shallower. A carrier spreads over the cell if its mean weight on the outer half of the atoms is over 60% of that on all. A charge that is only such a carrier isn't counted, and a method that doesn't hold a charge has no value for its levels. A defect that is positive at mid-gap acts as a donor, and one that is negative as an acceptor, while a neutral one may still be a deep trap. There two charges are given where a level lies within 0.1 eV, and a neutral defect's spread carrier counts as given up. The screening length is 2π times the in-plane polarisability. One-electron levels are Kohn–Sham eigenvalues above that method's valence band, aligned by the far atoms with no charge correction. They're among the ten bands on either side of the last filled one, less those that spread over the cell. Without spin or spin–orbit coupling each holds two electrons. HSE06's solid reservoirs have r²SCAN+rVV10's cells, which are scaled to its own minimum unless they hold layers, chains or molecules. In a limit that is rich in one of the host's elements, the monolayer sets the other's, and no further compound is considered. A method in which the monolayer is unstable against its elements has no such limits. Heights count from the bent sheet, and nearest atoms are in Å from the defect's middle, with z along the normal. Moments are Hirshfeld's. A small v is a vacancy.", "notes": ["v_Hf–v_S(+1) is counted, in r²SCAN+rVV10 and the runs that start from it, with another shape. There: A site of Hf is empty, and around it S–S is 2.12, 3.24, 3.48 (×2), 3.49, 3.54, 3.60 and 3.75 Å, against 3.56 and 3.63 Å in the perfect sheet. A site of S is empty, and around it Hf–Hf is 4.14 Å, against 3.63 Å in the perfect sheet. The two sites are 2.55 Å apart. Of the host's atoms, these have drawn together: S–S from 3.56 to 2.12 Å. The sheet bends by 0.4 Å across the cell."], "host_values": {"lattice_constants_Å": {"HSE06": [3.649], "r²SCAN+rVV10": [3.633], "rev-vdW-DF2": [3.629]}, "bonds_in_HSE06_Å": {"Hf–S": [2.55]}, "band_gap_eV": {"HSE06": 2.18, "screened hybrid": 3.05, "r²SCAN+rVV10": 1.63, "rev-vdW-DF2": 1.22, "r²SCAN+rVV10 with spin–orbit coupling": 1.56, "G₀W₀ from r²SCAN, on HSE06's structure": 3.04}, "valence_band_from_the_vacuum_eV": {"HSE06": -7.06, "screened hybrid": -7.5, "r²SCAN+rVV10": -6.71, "rev-vdW-DF2": -6.52, "r²SCAN+rVV10 with spin–orbit coupling": -6.64}, "static_screening_length_in_r²SCAN+rVV10_Å": 101.8, "carriers_trapped_by_the_perfect_sheet": {"about": "In the same cells and methods, the sheet with no defect was searched for a pair of holes or of electrons that traps itself, from joined atoms and broken bonds, and in HSE06 for a single carrier, from a few distortions. A positive depth means that they are lower trapped than in the band, and a negative one that the state is metastable. No barrier to trapping was calculated, and none of this was checked against a measurement.", "states": [{"carriers": "two holes", "structure_in_HSE06": "Of the host's atoms, these have drawn together: S–S from 3.65 to 2.09 Å. Of the host's atoms, these have drawn apart: Hf–S from 2.55 to 3.66 Å (×2). The sheet bends by 0.2 Å across the cell.", "transition": "(+2/0)", "above_the_valence_band_eV": {"HSE06": -0.27, "screened hybrid": 0.06, "r²SCAN+rVV10": -0.7}}]}, "formation_energy_eV_per_formula_unit": {"HSE06": -5.32, "r²SCAN+rVV10": -5.21, "rev-vdW-DF2": -4.72}}, "formation_energy_when_neutral_eV": {"from hcp Hf and α-S": {"HSE06": 8.42, "r²SCAN+rVV10": 8.64, "rev-vdW-DF2": 7.82}, "Hf-rich": {"HSE06": 5.76, "r²SCAN+rVV10": 6.03, "rev-vdW-DF2": 5.46}, "S-rich": {"HSE06": 3.1, "r²SCAN+rVV10": 3.43, "rev-vdW-DF2": 3.1}}, "energy_to_part_it_into_its_two_neutral_defects_eV": {"HSE06": 3.39, "r²SCAN+rVV10": 3.19, "rev-vdW-DF2": 2.65}, "charge_with_the_Fermi_level_at_mid_gap": {"HSE06": "0", "screened hybrid": "0", "r²SCAN+rVV10": "0", "rev-vdW-DF2": "0"}, "charges_stable_within_the_gap": {"HSE06": [2, 0, -2], "screened hybrid": [2, 0, -2]}, "charge_transition_levels": [{"transition": "(+2/+1)", "from_the_vacuum_eV": {"HSE06": -6.09, "screened hybrid": -6.21, "r²SCAN+rVV10": -6.23, "r²SCAN+rVV10 with spin–orbit coupling": -6.23}, "above_the_valence_band_eV": {"HSE06": 0.97, "screened hybrid": 1.28, "r²SCAN+rVV10": 0.48, "r²SCAN+rVV10 with spin–orbit coupling": 0.41}, "below_the_conduction_band_eV": {"HSE06": 1.21, "screened hybrid": 1.77, "r²SCAN+rVV10": 1.15, "r²SCAN+rVV10 with spin–orbit coupling": 1.15}, "notes_on_the_results": {"caution": ["At the charge +1, r²SCAN+rVV10 has another shape or spin than HSE06, and rev-vdW-DF2 starts from that. In HSE06 the charge +1 is never the lowest (negative U)."]}}, {"transition": "(+1/0)", "from_the_vacuum_eV": {"HSE06": -6.89, "screened hybrid": -6.92, "r²SCAN+rVV10": -6.83, "r²SCAN+rVV10 with spin–orbit coupling": -6.82}, "above_the_valence_band_eV": {"HSE06": 0.17, "screened hybrid": 0.57, "r²SCAN+rVV10": -0.12, "r²SCAN+rVV10 with spin–orbit coupling": -0.18}, "below_the_conduction_band_eV": {"HSE06": 2.01, "screened hybrid": 2.48, "r²SCAN+rVV10": 1.74, "r²SCAN+rVV10 with spin–orbit coupling": 1.74}, "notes_on_the_results": {"caution": ["At the charge +1, r²SCAN+rVV10 has another shape or spin than HSE06, and rev-vdW-DF2 starts from that. In HSE06 the charge +1 is never the lowest (negative U)."]}}, {"transition": "(0/-1)", "from_the_vacuum_eV": {"HSE06": -5.07, "screened hybrid": -5.24, "r²SCAN+rVV10": -5.27, "rev-vdW-DF2": -5.3, "r²SCAN+rVV10 with spin–orbit coupling": -5.27}, "above_the_valence_band_eV": {"HSE06": 1.98, "screened hybrid": 2.25, "r²SCAN+rVV10": 1.44, "rev-vdW-DF2": 1.22, "r²SCAN+rVV10 with spin–orbit coupling": 1.37}, "below_the_conduction_band_eV": {"HSE06": 0.2, "screened hybrid": 0.8, "r²SCAN+rVV10": 0.19, "rev-vdW-DF2": 0.0, "r²SCAN+rVV10 with spin–orbit coupling": 0.19}, "notes_on_the_results": {"caution": ["In HSE06 the charge -1 is never the lowest (negative U)."]}}, {"transition": "(-1/-2)", "from_the_vacuum_eV": {"HSE06": -5.72, "screened hybrid": -5.76, "r²SCAN+rVV10": -5.68, "rev-vdW-DF2": -5.7, "r²SCAN+rVV10 with spin–orbit coupling": -5.68}, "above_the_valence_band_eV": {"HSE06": 1.34, "screened hybrid": 1.73, "r²SCAN+rVV10": 1.03, "rev-vdW-DF2": 0.82, "r²SCAN+rVV10 with spin–orbit coupling": 0.96}, "below_the_conduction_band_eV": {"HSE06": 0.84, "screened hybrid": 1.32, "r²SCAN+rVV10": 0.6, "rev-vdW-DF2": 0.41, "r²SCAN+rVV10 with spin–orbit coupling": 0.6}, "notes_on_the_results": {"caution": ["In HSE06 the charge -1 is never the lowest (negative U)."]}}, {"transition": "(+2/0)", "from_the_vacuum_eV": {"HSE06": -6.49, "screened hybrid": -6.57, "r²SCAN+rVV10": -6.53, "rev-vdW-DF2": -6.51, "r²SCAN+rVV10 with spin–orbit coupling": -6.53}, "above_the_valence_band_eV": {"HSE06": 0.57, "screened hybrid": 0.93, "r²SCAN+rVV10": 0.18, "rev-vdW-DF2": 0.01, "r²SCAN+rVV10 with spin–orbit coupling": 0.11}, "below_the_conduction_band_eV": {"HSE06": 1.61, "screened hybrid": 2.13, "r²SCAN+rVV10": 1.44, "rev-vdW-DF2": 1.21, "r²SCAN+rVV10 with spin–orbit coupling": 1.45}}, {"transition": "(0/-2)", "from_the_vacuum_eV": {"HSE06": -5.4, "screened hybrid": -5.5, "r²SCAN+rVV10": -5.48, "rev-vdW-DF2": -5.5, "r²SCAN+rVV10 with spin–orbit coupling": -5.48}, "above_the_valence_band_eV": {"HSE06": 1.66, "screened hybrid": 1.99, "r²SCAN+rVV10": 1.23, "rev-vdW-DF2": 1.02, "r²SCAN+rVV10 with spin–orbit coupling": 1.17}, "below_the_conduction_band_eV": {"HSE06": 0.52, "screened hybrid": 1.06, "r²SCAN+rVV10": 0.39, "rev-vdW-DF2": 0.2, "r²SCAN+rVV10 with spin–orbit coupling": 0.4}}], "agreement_of_the_methods": "HSE06, r²SCAN+rVV10 and rev-vdW-DF2 agree on the sign of the formation energy from the elements, and span 0.82 eV, or 9% of the largest. HSE06, screened hybrid, r²SCAN+rVV10 and rev-vdW-DF2 agree on its charge at mid-gap. From the vacuum, the 3 functionals' (+2/+1) levels span 0.14 eV, or 6% of HSE06's gap. From the vacuum, the 3 functionals' (+1/0) levels span 0.09 eV, or 4% of HSE06's gap. From the vacuum, the 4 functionals' (0/-1) levels span 0.23 eV, or 11% of HSE06's gap. From the vacuum, the 4 functionals' (-1/-2) levels span 0.08 eV, or 4% of HSE06's gap. From the vacuum, the 4 functionals' (+2/0) levels span 0.08 eV, or 4% of HSE06's gap. From the vacuum, the 4 functionals' (0/-2) levels span 0.10 eV, or 5% of HSE06's gap.", "states": [{"charge": 2, "method": "HSE06", "net_spin_μB": 0, "structure": "One S lies 0.15 Å along the normal and 0.91 Å sideways from a site of Hf, with 2 S at 2.09 Å and 2 Hf at 3.10 Å. From it, that site's other neighbours are 2 S at 3.26 Å. A site of S is empty, and around it Hf–Hf is 4.18 Å, against 3.65 Å in the perfect sheet. A site of S is empty, and around it Hf–Hf is 3.96 Å, against 3.65 Å in the perfect sheet. The sheet bends by 0.3 Å across the cell.", "Bader_charges_e": ["S -0.10"], "one_electron_levels_in_the_gap_eV": {"HSE06": [], "r²SCAN+rVV10 with spin–orbit coupling": []}, "charge_correction_eV": 1.86, "nearest_atoms": ["S 0.00 -0.61 0.08", "S 1.65 -0.68 1.37", "S -1.65 -0.68 1.36", "S 1.90 1.37 -1.69", "S -1.90 1.37 -1.69", "Hf 1.98 -2.99 0.27", "Hf -1.98 -2.99 0.27", "Hf 2.09 3.53 -0.61", "Hf -2.09 3.53 -0.61", "S 3.51 -1.91 -1.39", "S -3.51 -1.91 -1.39", "S -1.82 5.42 1.12", "S 1.82 5.42 1.12", "S -3.53 2.47 1.17", "S 3.53 2.47 1.17", "S 1.78 -4.90 -1.30", "S -1.79 -4.90 -1.31", "S 0.00 -3.89 1.55", "Hf -3.62 0.41 -0.30", "Hf 3.62 0.41 -0.31", "S 0.00 4.45 -1.68"], "next_states_found": [{"higher_by_eV": {"HSE06": 0.02}, "net_spin_μB": 0, "structure": "A site of Hf is empty, and around it S–S is 2.11 (×2), 3.17, 3.36, 3.59 (×2), 3.65 and 3.67 Å, against 3.56 and 3.65 Å in the perfect sheet. A site of S is empty, and around it Hf–Hf is 4.25 Å, against 3.65 Å in the perfect sheet. The two sites are 2.54 Å apart. Of the host's atoms, these have drawn together: S–S from 3.56 to 2.11 Å (×2). The sheet bends by 0.3 Å across the cell."}, {"higher_by_eV": {"HSE06": 0.08}, "net_spin_μB": 0, "structure": "One S lies 0.31 Å along the normal and 0.98 Å sideways from a site of Hf, with 2 S at 2.08 Å and 2 Hf at 2.85 and 3.19 Å. From it, that site's other neighbours are 2 S at 3.34 and 3.46 Å. A site of S is empty, and around it Hf–Hf is 4.20 Å, against 3.65 Å in the perfect sheet. A site of S is empty, and around it Hf–Hf is 4.20 Å, against 3.65 Å in the perfect sheet. The sheet bends by 0.4 Å across the cell."}]}, {"charge": 1, "method": "HSE06", "net_spin_μB": 1, "structure": "One S lies 0.95 Å inwards and 0.63 Å sideways from a site of S, with 1 S at 2.10 Å and 2 Hf at 2.59 and 2.76 Å. A site of Hf is empty, and around it S–S is 3.55, 3.63, 3.70 and 3.82 Å, against 3.56 and 3.65 Å in the perfect sheet. A site of S is empty, and around it Hf–Hf is 4.18 Å, against 3.65 Å in the perfect sheet. The sheet bends by 0.4 Å across the cell.", "largest_moments_μB": ["S 0.65", "S 0.16"], "Bader_charges_e": ["S -0.52"], "one_electron_levels_in_the_gap_eV": {"HSE06": ["1.14: down, empty, 89% on S, 11% on Hf"], "r²SCAN+rVV10 with spin–orbit coupling": ["0.28: empty"]}, "charge_correction_eV": 0.46, "nearest_atoms": ["S -0.12 -1.71 -0.57", "S -1.43 -1.18 0.97", "S 1.88 0.86 -1.49", "Hf -1.86 -3.51 0.04", "Hf 1.91 -3.37 0.28", "S 2.07 -1.22 1.57", "S -1.91 0.95 -1.93", "Hf 2.16 3.03 -0.49", "Hf -2.02 3.02 -0.71", "S -0.01 -4.45 1.54", "S -1.78 4.88 1.09", "S 3.57 -2.38 -1.38", "S -3.43 1.90 1.04", "S 1.87 4.94 1.19", "S 1.85 -5.38 -1.29", "Hf 3.64 -0.12 -0.15", "S 3.64 2.01 1.26", "S -3.53 -2.46 -1.57", "Hf -3.52 -0.13 -0.50", "S -1.72 -5.51 -1.41", "S 0.11 3.97 -1.66"], "next_states_found": [{"higher_by_eV": {"HSE06": 0.0}, "net_spin_μB": 1, "structure": "A site of Hf is empty, and around it S–S is 2.11, 3.27, 3.44, 3.49 (×2), 3.56, 3.63 and 3.82 Å, against 3.56 and 3.65 Å in the perfect sheet. A site of S is empty, and around it Hf–Hf is 4.18 Å, against 3.65 Å in the perfect sheet. The two sites are 2.54 Å apart. Of the host's atoms, these have drawn together: S–S from 3.56 to 2.11 Å. The sheet bends by 0.4 Å across the cell."}, {"higher_by_eV": {"HSE06": 0.05}, "net_spin_μB": 1, "structure": "One S lies 0.17 Å along the normal and 1.27 Å sideways from a site of Hf, with 1 S at 2.06 Å and 2 Hf at 2.58 and 2.80 Å. From it, that site's other neighbours are 3 S at 2.89, 3.44 and 3.48 Å. A site of S is empty, and around it Hf–Hf is 4.19 Å, against 3.65 Å in the perfect sheet. A site of S is empty, and around it Hf–Hf is 4.14 Å, against 3.65 Å in the perfect sheet. The sheet bends by 0.3 Å across the cell."}]}, {"charge": 0, "method": "HSE06", "net_spin_μB": 0, "structure": "A site of Hf is empty, and around it S–S is 2.11, 3.43, 3.55 (×2), 3.57, 3.66, 3.74 and 3.92 Å, against 3.56 and 3.65 Å in the perfect sheet. A site of S is empty, and around it Hf–Hf is 4.18 Å, against 3.65 Å in the perfect sheet. The two sites are 2.54 Å apart. Of the host's atoms, these have drawn together: S–S from 3.56 to 2.11 Å. The sheet bends by 0.5 Å across the cell.", "one_electron_levels_in_the_gap_eV": {"HSE06": [], "r²SCAN+rVV10 with spin–orbit coupling": []}, "nearest_atoms": ["S -1.34 -1.99 0.62", "S -0.18 -2.79 -0.95", "S 1.81 -0.01 -1.27", "S 2.02 -2.13 1.79", "Hf 2.09 2.16 -0.37", "S -2.02 0.14 -2.14", "Hf -2.06 2.16 -0.82", "Hf 3.49 -1.01 0.20", "S -1.86 3.99 1.03", "S -3.46 1.00 0.90", "Hf 1.81 -4.07 0.43", "S 1.79 4.13 1.26", "S 3.59 1.23 1.43", "Hf -3.55 -1.01 -0.68", "S 0.11 3.12 -1.65", "Hf -1.91 -4.37 -0.04"], "next_states_found": [{"higher_by_eV": {"HSE06": 0.25}, "net_spin_μB": 0, "structure": "One S lies 1.04 Å inwards and 0.55 Å sideways from a site of S, with 1 S at 2.10 Å and 2 Hf at 2.62 and 2.66 Å. A site of Hf is empty, and around it S–S is 3.62, 3.65, 3.72, 3.74 and 3.97 Å, against 3.56 and 3.65 Å in the perfect sheet. A site of S is empty, and around it Hf–Hf is 4.23 Å, against 3.65 Å in the perfect sheet. The sheet bends by 0.2 Å across the cell."}, {"higher_by_eV": {"HSE06": 1.28}, "net_spin_μB": 2, "structure": "A site of Hf is empty, and around it S–S is 3.20, 3.34, 3.52, 3.59 (×2), 3.63, 3.68 and 3.75 Å, against 3.56 and 3.65 Å in the perfect sheet. A site of S is empty, and around it Hf–Hf is 4.18 Å, against 3.65 Å in the perfect sheet. The two sites are 2.54 Å apart. The sheet bends by 0.2 Å across the cell."}]}, {"charge": -1, "method": "HSE06", "net_spin_μB": 1, "structure": "A site of Hf is empty, and around it S–S is 3.21, 3.64, 3.66, 3.68, 3.70, 3.75, 3.82 and 3.87 Å, against 3.56 and 3.65 Å in the perfect sheet. A site of S is empty, and around it Hf–Hf is 4.18 Å, against 3.65 Å in the perfect sheet. The two sites are 2.54 Å apart. The sheet bends by 0.3 Å across the cell.", "largest_moments_μB": ["S 0.54", "S 0.34"], "one_electron_levels_in_the_gap_eV": {"HSE06": ["0.08: down, filled, 90% on S, 10% on Hf", "1.40: down, empty, 89% on S, 11% on Hf"], "r²SCAN+rVV10 with spin–orbit coupling": ["0.63: empty"]}, "charge_correction_eV": 0.48, "nearest_atoms": ["S -1.75 -2.01 1.11", "S 0.01 -3.19 -1.30", "S 1.84 0.00 -1.42", "S 1.96 -2.12 1.60", "S -1.96 0.09 -1.85", "Hf 2.09 2.15 -0.44", "Hf -2.09 2.16 -0.66", "Hf 3.50 -1.04 0.05", "S -1.85 4.04 1.13", "Hf -3.52 -1.03 -0.37", "S 1.81 4.09 1.24", "Hf 1.80 -4.10 0.27", "S -3.54 1.10 1.08", "S 3.59 1.19 1.34", "Hf -1.82 -4.18 0.02", "S 0.05 3.12 -1.61"]}, {"charge": -2, "method": "HSE06", "net_spin_μB": 0, "structure": "A site of Hf is empty, and around it S–S is 3.71 (×2), 3.73 (×2), 3.80 and 3.89 (×3) Å, against 3.56 and 3.65 Å in the perfect sheet. A site of S is empty, and around it Hf–Hf is 4.17 Å, against 3.65 Å in the perfect sheet. The two sites are 2.54 Å apart. The sheet bends by 0.2 Å across the cell.", "one_electron_levels_in_the_gap_eV": {"HSE06": ["0.18: filled, 89% on S, 11% on Hf", "0.32: filled, 93% on S, 8% on Hf"], "r²SCAN+rVV10 with spin–orbit coupling": ["0.14 (×2): filled", "0.26 (×2): filled"]}, "charge_correction_eV": 1.94, "nearest_atoms": ["S 1.95 -2.13 1.41", "S -1.95 -2.14 1.42", "S -1.90 0.04 -1.59", "S 1.90 0.04 -1.60", "S 0.00 -3.34 -1.53", "Hf -2.09 2.14 -0.51", "Hf 2.09 2.14 -0.52", "Hf 1.74 -4.08 -0.04", "Hf 3.49 -1.06 -0.08", "Hf -1.74 -4.08 -0.03", "Hf -3.49 -1.06 -0.06", "S 1.84 4.07 1.23", "S -1.84 4.07 1.23", "S 3.58 1.16 1.24", "S -3.58 1.16 1.25", "S 0.00 3.12 -1.57"]}], "lowest_neutral_shapes_of_the_search": [{"method": "r²SCAN+rVV10, roughly, in the small cell", "above_the_lowest_eV": 0.0, "net_spin_μB": 0, "structure": "A site of Hf is empty, and around it S–S is 2.12, 3.33, 3.51, 3.54 (×2), 3.60, 3.71 and 3.79 Å, against 3.56 and 3.63 Å in the perfect sheet. A site of S is empty, and around it Hf–Hf is 4.12 Å, against 3.63 Å in the perfect sheet. The two sites are 2.55 Å apart. Of the host's atoms, these have drawn together: S–S from 3.56 to 2.12 Å. The sheet bends by 0.3 Å across the cell."}, {"method": "r²SCAN+rVV10, roughly, in the small cell", "above_the_lowest_eV": 0.15, "net_spin_μB": 0, "structure": "One S lies 1.17 Å inwards and 0.63 Å sideways from a site of S, with 1 S at 2.11 Å and 2 Hf at 2.63 and 2.67 Å. A site of Hf is empty, and around it S–S is 3.57, 3.66, 3.71, 3.73 and 3.89 Å, against 3.56 and 3.63 Å in the perfect sheet. A site of S is empty, and around it Hf–Hf is 4.16 Å, against 3.63 Å in the perfect sheet."}, {"method": "r²SCAN+rVV10, roughly, in the small cell", "above_the_lowest_eV": 1.05, "net_spin_μB": 0, "structure": "One S lies 1.18 Å sideways from a site of S, with 1 S at 2.11 Å and 1 Hf at 2.60 Å. From it, that site's other neighbours are 1 Hf at 3.75 Å. A site of Hf is empty, and around it S–S is 3.64 (×2), 3.66, 3.94 and 4.08 Å, against 3.56 and 3.63 Å in the perfect sheet. A site of S is empty, and around it Hf–Hf is 4.16 Å, against 3.63 Å in the perfect sheet."}, {"method": "r²SCAN+rVV10, roughly, in the small cell", "above_the_lowest_eV": 1.16, "net_spin_μB": 0, "structure": "One S lies 1.66 Å inwards and 0.41 Å sideways from a site of S, with 1 S at 2.17 Å and 2 Hf at 2.43 and 2.67 Å. A site of Hf is empty, and around it S–S is 3.65 (×2), 3.69, 3.78 and 4.11 Å, against 3.56 and 3.63 Å in the perfect sheet. A site of S is empty, and around it Hf–Hf is 3.96 Å, against 3.63 Å in the perfect sheet. Of the host's atoms, these have drawn apart: Hf–S from 2.54 to 3.12 Å. The sheet bends by 0.2 Å across the cell."}], "run_times": ["r²SCAN+rVV10 single point in our DFT code (36 atoms): 14 s on 4 vCPUs (AMD EPYC).", "r²SCAN+rVV10 rough relaxations of the search, up to eight in turn, in our DFT code, 17 runs (34 atoms): 79 to 1,528 s each on 4 vCPUs (AMD EPYC, Intel Xeon).", "relaxations with a learned potential, and not DFT (34 atoms): 6 s on one shared H100.", "relaxations with the learned potential PET-MAD, and not DFT (34 atoms): 54 s on 16 vCPUs (Intel Xeon).", "r²SCAN+rVV10 single point in our DFT code, 7 runs (106 to 108 atoms): 42 to 123 s each on 16 vCPUs (AMD EPYC, Intel Xeon).", "r²SCAN+rVV10 relaxation in our DFT code, 11 runs (106 atoms): 69 to 396 s each on 16 vCPUs (AMD EPYC, Intel Xeon).", "HSE06 single point in our DFT code (108 atoms): 17 s on one H200.", "HSE06 relaxation in our DFT code, 2 runs (106 atoms): 15 s each on one H100.", "HSE06 relaxation in our DFT code, 14 runs (106 atoms): 12 to 25 s each on one H200.", "HSE06 search for a lower electronic state in our DFT code, 5 runs (106 atoms): 30 to 39 s each on one H200.", "HSE06 search for a lower electronic state in our DFT code, 2 runs (106 atoms): 1,675 to 3,597 s each on 16 vCPUs (AMD EPYC, AMD EPYC 9755).", "r²SCAN+rVV10 search for a lower electronic state in our DFT code, 7 runs (106 atoms): 163 to 717 s each on 16 vCPUs (AMD EPYC, Intel Xeon).", "screened hybrid single point in our DFT code (108 atoms): 38 s on one H200.", "screened hybrid single point with a search for a lower electronic state in our DFT code, 5 runs (106 atoms): 38 to 89 s each on one H200.", "rev-vdW-DF2 single point in our DFT code (108 atoms): 30 s on 16 vCPUs (AMD EPYC).", "rev-vdW-DF2 relaxation with a search for a lower electronic state in our DFT code, 5 runs (106 atoms): 92 to 243 s each on 16 vCPUs (AMD EPYC, Intel Xeon).", "r²SCAN+rVV10 spin–orbit single point in our DFT code (108 atoms): 22 s on one H100.", "r²SCAN+rVV10 spin–orbit single point with a search for a lower electronic state in our DFT code, 4 runs (106 atoms): 16 to 29 s each on one H200.", "r²SCAN+rVV10 spin–orbit single point with a search for a lower electronic state in our DFT code (106 atoms): 18 s on one H100."]}